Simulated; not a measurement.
{"reaction": "Ge(NMe2)4 + H2O → Ge(NMe2)3(OH) + HNMe2", "what": "Exchange of NMe2 in tetrakis(dimethylamino)germane with H2O, in the gas", "ligands": {"NMe2": "dimethylamido", "OH": "hydroxo"}, "about": "Each species is calculated as one uncharged molecule in vacuum, in its lowest form found, whatever its form in a real solid, liquid or vapour. Molecules are chosen to fill series, and some have never been made.", "series": ["Exchange of NMe2 in M(NMe2)4 with H2O, in the gas", "Exchange of X in GeX4 with H2O, in the gas", "Exchange of NMe2 in Ge(NMe2)4 with a co-reactant, in the gas"], "method": {"program": "The DFT code, in Gaussian basis sets, with all electrons and scalar relativity (X2C).", "structures": "Shapes, conformers and spins were searched with the learned potential OrbMol-v2. The lowest few of each spin were then relaxed in PBE0-D3(BJ), which also gave the harmonic vibrations. That used x2c-TZVPPall on C and H, and the energies' basis on other atoms.", "energies": "Single points on those structures, each with a search for lower electronic states, in x2c-TZVPPall (quadruple zeta from K on) with added diffuse functions, and with no counterpoise correction. Open shells are unrestricted, and so is a singlet where that lowers it. Each species has the spin that is lowest in ωB97M-V, which is the main method. ωB97M(2) is a double hybrid.", "CCSD(T)": "On restricted Hartree–Fock orbitals, in x2c-TZVPPall, plus MP2's change on going to x2c-QZVPPall with added diffuse functions. Hf to Hg instead have cc-pwCVTZ-PP and cc-pwCVQZ-PP, with core potentials. The valence is correlated, with any shells just under it, and the rest is frozen. It isn't extrapolated to a complete basis.", "thermal_terms": "An ideal gas at 1 bar, of rigid rotors with PBE0-D3(BJ)'s unscaled harmonic vibrations. The entropy of modes under about 100 cm⁻¹ is damped by Grimme's formula. Only one conformer counts, so entropies and free energies of floppy molecules are rough. All the methods share these terms, and the spin–orbit shift.", "charges_and_bond_orders": "Intrinsic charges and spin populations come from the DFT code's own form of intrinsic atomic orbitals, and bond orders are Wiberg–Mayer indices in similar orbitals.", "spin_orbit_coupling": "Only degenerate radicals' first-order lowering is counted, from their PBE0 orbitals, or for a free atom from the DFT code's built-in PBE atom."}, "check_against_measurements": "This reaction counts as unchecked, as the check had too few cases like it. On 30 measured exchange enthalpies (nearly all the mean, per ligand, of replacing all of a centre's halides, methyls or hydrides with HF or water), ωB97M-V is off by a mean of 5 kJ/mol (11%), and passes the marks that were set beforehand.", "check_of_the_search": "Of 139 random reactions that were searched again, with 2.5 times the effort and other random starts, 0 of 263 species and 2 of 32 saddles came out over 4 kJ/mol lower. The largest fall in a barrier was 41 kJ/mol (13%). The reaction enthalpies moved by a mean of 0.1 kJ/mol (0.04%). That leaves out 1 whose repeat hadn't ended.", "products_less_reactants": {"enthalpy_at_298_K_kJ_per_mol": {"ωB97M-V": -20.4, "PBE0-D3(BJ)": -20.8, "r²SCAN-D4": -26.1, "ωB97M(2)": -20.9, "CCSD(T)": -17.5}, "agreement": "The 5 values agree on its sign. They span 9 kJ/mol, or 42% of ωB97M-V's.", "its_parts_kJ_per_mol": {"ωB97M-V electronic energy": -23.2, "spin–orbit shift": 0.0, "PBE0-D3(BJ) zero-point energy": 6.1, "heating to 298 K": -3.3}, "PBE0-D3(BJ)_entropy_at_298_K_J_per_mol_K": 50, "ωB97M-V_Gibbs_energy_at_1_bar_kJ_per_mol": {"298 K": -35, "500 K": -46, "700 K": -56}, "D3(BJ)_dispersion's_part_of_PBE0's_value_kJ_per_mol": 16.6}, "barrier": {"path": "One step, in the reactant's spin, in which one molecule of the co-reactant binds to the centre, and passes a hydrogen to the leaving ligand's donor atom. No other mechanism was searched, and one may be faster. Any complex of the two reactants isn't calculated here. Where a Lewis acid meets a base such as NH3 or H2O, the barrier from their complex can be higher by 100 kJ/mol or more.", "search": "It's the lowest found in 40 tries with the learned potential OrbMol-v2, refined in PBE0-D3(BJ). Only the potential's own saddle, which lies close by, was followed downhill to both sides.", "check_against_measurements": "This kind of step is unchecked, as the check had no such case. A check on 9 measured activation energies (of β-hydride elimination from alkyls of B, Al and Ga, and of the decay of SiH4, Si2H6 and GeH4) missed its marks, as only 5 gave a saddle in PBE0. With ωB97M-V added for such saddles, 9 of the same cases give one, and ωB97M-V is off by a mean of 10 kJ/mol (6.3%), and most on Si2H6, whose saddle lies under its products. Its changes between like molecules are 83% off, and too few are clear for a verdict.", "from_the_separate_reactants_to_the_saddle_without_tunnelling": {"enthalpy_at_298_K_kJ_per_mol": {"ωB97M-V": 69.3, "PBE0-D3(BJ)": 63.4, "r²SCAN-D4": 54.5, "ωB97M(2)": 70.5, "CCSD(T)": 75.0}, "agreement": "The 5 values agree on its sign. They span 20 kJ/mol, or 30% of ωB97M-V's.", "its_parts_kJ_per_mol": {"ωB97M-V electronic energy": 71.7, "spin–orbit shift": 0.0, "PBE0-D3(BJ) zero-point energy": 4.2, "heating to 298 K": -6.5}, "PBE0-D3(BJ)_entropy_at_298_K_J_per_mol_K": -152, "ωB97M-V_Gibbs_energy_at_1_bar_kJ_per_mol": {"298 K": 115, "500 K": 145, "700 K": 174}, "D3(BJ)_dispersion's_part_of_PBE0's_value_kJ_per_mol": -12.8}, "saddle_in_PBE0-D3(BJ)": {"imaginary_wavenumber_cm⁻¹": 427, "breaking": [{"bond": "O–H", "length_Å": 1.335, "order": 0.31}, {"bond": "Ge–N", "length_Å": 2.013, "order": 0.54}], "forming": [{"bond": "N–H", "length_Å": 1.15, "order": 0.54}, {"bond": "Ge–O", "length_Å": 2.296, "order": 0.26}], "moving_hydrogen's_intrinsic_charge_e": 0.34, "centre's_intrinsic_charge_e": 1.31, "atoms_Å": "Ge 0.000 0.000 0.000; C 0.589 1.152 2.527; N 1.069 0.335 1.449; C 2.501 0.348 1.315; H 0.913 2.204 2.456; H 0.968 0.770 3.484; H -0.500 1.141 2.568; H 2.813 -0.316 0.508; H 2.975 -0.005 2.240; H 2.903 1.355 1.113; C 0.578 -2.263 -1.737; N 0.790 -1.618 -0.474; C 1.178 -2.569 0.537; H 0.255 -1.558 -2.499; H -0.186 -3.058 -1.690; H 1.502 -2.738 -2.096; H 2.143 -3.032 0.287; H 1.273 -2.081 1.505; H 0.449 -3.390 0.641; C -0.703 0.824 -2.784; N 0.327 0.927 -1.757; C 1.683 0.913 -2.278; H -0.555 -0.046 -3.427; H -1.679 0.743 -2.306; H -0.688 1.720 -3.412; H 1.949 -0.065 -2.683; H 2.386 1.154 -1.481; H 1.787 1.662 -3.070; C -2.767 0.576 0.720; N -1.768 -0.346 0.236; C -2.206 -1.716 0.332; H -2.411 1.598 0.627; H -3.023 0.376 1.772; H -3.692 0.466 0.140; H -1.446 -2.400 -0.037; H -3.117 -1.869 -0.261; H -2.443 -2.000 1.369; O -0.512 2.239 0.014; H 0.080 1.852 -1.118; H 0.001 2.756 0.633"}}, "rates": {"method": "Transition-state theory for this one path, with no tunnelling or recrossing, for a free precursor molecule in 100 Pa of the co-reactant. It's capped where the step or its reverse would outrun the collisions of hard spheres 5 Å across. Where the two bind by over about 90 kJ/mol, most of the precursor can be held as their complex, and reacts more slowly than this. It's the forward rate alone, in the high-pressure limit, so a small molecule at a reactor's pressure can be far slower, and a surface far faster. The rates aren't checked against measurements, and an error of 10 kJ/mol changes one 8-fold at 300 °C. The methods share their entropies, whose error can be tenfold too, and isn't in the spread.", "200 °C": {"log10_of_the_rate_per_s": {"ωB97M-V": -5.6, "PBE0-D3(BJ)": -4.9, "r²SCAN-D4": -3.9, "ωB97M(2)": -5.7, "CCSD(T)": -6.2}, "spread_across_methods_in_powers_of_ten": 2.3, "in_ωB97M-V": {"set_by": "the saddle", "ΔH_kJ_per_mol": 69, "log10_of_the_prefactor_of_exp(−ΔH/RT)_per_s": 2.1}}, "300 °C": {"log10_of_the_rate_per_s": {"ωB97M-V": -4.1, "PBE0-D3(BJ)": -3.6, "r²SCAN-D4": -2.8, "ωB97M(2)": -4.2, "CCSD(T)": -4.6}, "spread_across_methods_in_powers_of_ten": 1.9, "in_ωB97M-V": {"set_by": "the saddle", "ΔH_kJ_per_mol": 69, "log10_of_the_prefactor_of_exp(−ΔH/RT)_per_s": 2.2}}, "400 °C": {"log10_of_the_rate_per_s": {"ωB97M-V": -3.1, "PBE0-D3(BJ)": -2.6, "r²SCAN-D4": -1.9, "ωB97M(2)": -3.2, "CCSD(T)": -3.5}, "spread_across_methods_in_powers_of_ten": 1.6, "in_ωB97M-V": {"set_by": "the saddle", "ΔH_kJ_per_mol": 70, "log10_of_the_prefactor_of_exp(−ΔH/RT)_per_s": 2.4}}}, "species": [{"species": "Ge(NMe2)4", "name": "tetrakis(dimethylamino)germane", "formula": "C8H24GeN4", "spin": "singlet", "starts_relaxed": {"by the learned potential": 32, "by DFT, until clearly higher": 2}, "in_PBE0-D3(BJ)": {"bonds_to_the_centre": [{"ligand": "NMe2", "count": 4, "distances_Å": {"Ge–N": 1.83}, "bond_order": 0.82, "relaxed_force_constant_N_per_m": 310, "ligand's_intrinsic_charge_e": -0.33}], "angles_degrees": {"N–Ge–N": [105, 118]}, "centre's_charge_e": {"intrinsic": 1.3, "Bader": 2.19}, "dipole_moment_D": 0.01, "highest_filled_level_eV": -5.77, "orbital_gap_eV": 5.52, "zero_point_energy_kJ_per_mol": 865.4, "entropy_at_298_K_J_per_mol_K": 573, "strongest_harmonic_infrared_bands_[cm⁻¹,km/mol]": [[590, 142], [995, 458], [1236, 250], [2965, 762], [3020, 445]], "atoms_Å": "Ge 0.000 0.000 0.000; C 0.221 2.249 1.682; N 0.792 0.969 1.336; C 2.233 0.969 1.415; H 0.631 3.072 1.077; H 0.426 2.486 2.734; H -0.860 2.239 1.543; H 2.637 0.014 1.079; H 2.558 1.129 2.451; H 2.690 1.762 0.804; C 0.547 -2.557 -1.049; N 0.839 -1.627 0.015; C 1.029 -2.286 1.285; H 0.336 -2.025 -1.978; H -0.319 -3.199 -0.825; H 1.404 -3.219 -1.225; H 1.916 -2.932 1.252; H 1.175 -1.555 2.080; H 0.175 -2.922 1.565; C -0.561 1.810 -2.085; N 0.159 0.614 -1.717; C 1.453 0.534 -2.351; H -0.794 1.801 -3.157; H -1.500 1.878 -1.536; H 0.014 2.728 -1.885; H 1.341 0.448 -3.439; H 2.001 -0.341 -1.999; H 2.076 1.421 -2.157; C -2.219 -0.222 1.719; N -1.792 0.044 0.366; C -2.703 -0.494 -0.615; H -1.476 0.132 2.434; H -2.384 -1.295 1.907; H -3.164 0.294 1.929; H -2.317 -0.341 -1.624; H -3.677 0.006 -0.545; H -2.880 -1.572 -0.483"}}, {"species": "H2O", "name": "water", "formula": "H2O", "smiles": "O", "spin": "singlet"}, {"species": "Ge(NMe2)3(OH)", "name": "tris(dimethylamino)(hydroxy)germane", "formula": "C6H19GeN3O", "spin": "singlet", "starts_relaxed": {"by the learned potential": 32, "by DFT, until clearly higher": 2}, "in_PBE0-D3(BJ)": {"bonds_to_the_centre": [{"ligand": "NMe2", "count": 1, "distances_Å": {"Ge–N": 1.829}, "bond_order": 0.81, "relaxed_force_constant_N_per_m": 315, "ligand's_intrinsic_charge_e": -0.33}, {"ligand": "NMe2", "count": 2, "distances_Å": {"Ge–N": 1.812}, "bond_order": 0.86, "relaxed_force_constant_N_per_m": 340, "ligand's_intrinsic_charge_e": -0.31}, {"ligand": "OH", "count": 1, "distances_Å": {"Ge–O": 1.78}, "bond_order": 0.76, "relaxed_force_constant_N_per_m": 365, "ligand's_intrinsic_charge_e": -0.44}], "angles_degrees": {"N–Ge–N": [105, 107, 120], "N–Ge–O": [102, 106, 117]}, "centre's_charge_e": {"intrinsic": 1.4, "Bader": 2.27}, "dipole_moment_D": 1.24, "highest_filled_level_eV": -5.87, "orbital_gap_eV": 5.57, "zero_point_energy_kJ_per_mol": 685.1, "entropy_at_298_K_J_per_mol_K": 540, "strongest_harmonic_infrared_bands_[cm⁻¹,km/mol]": [[999, 321], [1243, 162], [2967, 424], [2973, 156], [3026, 306]], "atoms_Å": "Ge 0.000 0.000 0.000; C -0.768 -2.543 0.952; N -1.195 -1.184 0.717; C -2.102 -0.703 1.732; H -0.302 -2.678 1.940; H -0.046 -2.854 0.195; H -1.625 -3.225 0.901; H -3.026 -1.294 1.727; H -2.369 0.337 1.545; H -1.679 -0.768 2.747; C 1.862 -0.298 -2.095; N 0.691 -0.839 -1.450; C -0.179 -1.557 -2.348; H 2.486 -1.107 -2.492; H 1.608 0.365 -2.936; H 2.456 0.274 -1.383; H 0.334 -2.435 -2.760; H -1.071 -1.902 -1.824; H -0.502 -0.940 -3.201; C 2.311 -0.414 1.506; N 1.407 0.584 0.990; C 1.252 1.724 1.861; H 1.998 -0.817 2.481; H 3.313 0.013 1.636; H 2.397 -1.250 0.808; H 0.553 2.439 1.428; H 2.217 2.228 1.991; H 0.889 1.449 2.863; O -0.909 1.501 -0.297; H -1.681 1.344 -0.843"}}, {"species": "HNMe2", "name": "dimethylamine", "formula": "C2H7N", "smiles": "CNC", "spin": "singlet"}], "run_times": ["search over shapes, conformers and spins, with the learned potential OrbMol-v2, 4 runs (3 to 37 atoms): 13 to 389 s each on 4 vCPUs (AMD EPYC, Intel Xeon).", "PBE0-D3(BJ) relaxations and vibrations, in the DFT code, 2 runs (30 to 37 atoms): 274 to 280 s each on 16 vCPUs (AMD EPYC).", "single points in four functionals, with PBE0's charges and bond orders, in the DFT code, 3 runs (30 to 40 atoms): 106 to 158 s each on 16 vCPUs (AMD EPYC).", "PBE0-D3(BJ) relaxations and vibrations, in the DFT code, 2 runs (3 to 10 atoms): 7 to 17 s each on 4 vCPUs (AMD EPYC).", "single points in four functionals, with PBE0's charges and bond orders, in the DFT code, 2 runs (3 to 10 atoms): 13 to 28 s each on 4 vCPUs (AMD EPYC).", "CCSD(T) in a triple-zeta basis, and MP2 in a quadruple-zeta one, in the DFT code, 2 runs (30 to 37 atoms): 47 to 75 s each on one H200.", "CCSD(T) in a triple-zeta basis, and MP2 in a quadruple-zeta one, in the DFT code (3 atoms): 3 s on 4 vCPUs (AMD EPYC).", "CCSD(T) in a triple-zeta basis, and MP2 in a quadruple-zeta one, in the DFT code (10 atoms): 11 s on 8 vCPUs (AMD EPYC).", "search for the saddle point, with the learned potential OrbMol-v2 (40 atoms): 2,155 s on 4 vCPUs (AMD EPYC).", "PBE0-D3(BJ) saddle search and vibrations, in the DFT code (40 atoms): 240 s on 16 vCPUs (AMD EPYC).", "CCSD(T) in a triple-zeta basis, and MP2 in a quadruple-zeta one, in the DFT code (40 atoms): 134 s on one H100."]}